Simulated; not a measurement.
{"material": "amorphous Hf₅₅Zr₂₀Ti₁₅Al₁₀ oxide", "family": "amorphous high-κ oxides", "design": {"base": "Hf", "second": "Ti", "second_percent": 15, "third": "Zr", "third_percent": 20, "fourth": "Al", "fourth_percent": 10, "nitrogen": 0}, "nominal_atomic_percent": {"Al": 3.39, "Hf": 18.64, "O": 66.1, "Ti": 5.08, "Zr": 6.78}, "method": "One cell of this glass, which learned potentials quenched from the melt and DFT then relaxed. One cell's values scatter about the glass's. Springs kept the hot anions from pairing. So fast a quench leaves more disorder than a real glass has, and the composition may really crystallise or unmix. VASP then calculated the cells in r²SCAN+rVV10 at one k-point, without spin. A cell counts as relaxed if no force is over 0.15 eV/Å. A learned potential proposes how the ions follow a strain or a field, and directions in which it slides are pinned. That can leave one cell's modulus a fifth too high. The moduli are Voigt's averages, an upper bound. Neighbours are counted within 1.32 times the cation's usual distance to its three nearest anions, and their means are over the cations. The mean bond length averages each kind of bond's median. The formation energy is from the elements' crystals and molecules, whose runs had their own cutoff and k-meshes, with no correction. The electrons' responses are plain r²SCAN's. The spectrum is of independent electrons on a finer mesh, with the empty bands raised by HSE06's shift. Tauc's line is fitted where α is 30,000 to 200,000 per cm, and no gap is given where it ends well below the cells' lowest transitions. The index is at 633 nm, from ε∞ in a finite field, with that spectrum's dispersion.", "check_against_measurements": {"summary": "Against measurements on dense films and bulk glasses of oxides and oxynitrides, this method's mean error, and its root-mean-square error in a change, were: density 1% low and 5% (45 cases); Young's modulus 18% low and 21% (29 cases); index 1% high and 3% (34 cases); dielectric constant κ 3% low and 37% (76 cases); Tauc gap 13% low and 23% (31 cases, and 1 with no value). Over amorphous materials of all sorts, they were 1% high and 2% for 50 bond lengths, and 1% high and 13% for 53 coordination numbers. No formation energy or thermal conductivity was compared.", "properties": {"density": {"bar": "met", "least_change_taken_as_resolved": "12%"}, "Young's modulus": {"bar": "missed, with an error in a change of 21% (23% among films), against a bar of 11% and 64% for predicting no change", "least_change_taken_as_resolved": "26%"}, "refractive index": {"bar": "missed, with an error in a change of 4.1% among films, against a bar of 3.5% and 19% for predicting no change", "least_change_taken_as_resolved": "7%"}, "dielectric constant κ": {"bar": "missed, with an error in a change of 37% (45% among films), against a bar of 15% and 90% for predicting no change", "least_change_taken_as_resolved": "57%"}, "Tauc gap": {"bar": "missed, with an error in a change of 23%, against a bar of 9% and 39% for predicting no change", "least_change_taken_as_resolved": "26%"}, "mean bond length": {"bar": "missed, with an error in a change of 2.7% among films, against a bar of 2% and 22% for predicting no change", "least_change_taken_as_resolved": "4%"}, "mean coordination number": {"bar": "missed, with an error in a change of 13% (15% among films), against a bar of 10% and 69% for predicting no change", "least_change_taken_as_resolved": "17%"}}}, "atoms_in_the_cell": {"Al": 2, "Hf": 19, "O": 65, "Ti": 5, "Zr": 7}, "density_g_per_cm3": 7.407, "youngs_modulus_gpa": 144.446, "mean_coordination": 6.182, "mean_bond_length_angstrom": 2.084, "formation_energy_ev_per_atom": -3.603, "bulk_modulus_gpa": 127.785, "shear_modulus_gpa": 55.065, "failures": [], "structure_from_the_learned_potential": {"cubic_cell_side_angstrom": 10.636, "positions_angstrom": {"Al": [[6.592, 5.596, 9.256], [2.36, 3.996, 2.241]], "Hf": [[2.737, 10.24, 1.879], [9.904, 8.832, 1.152], [10.234, 3.487, 4.591], [8.767, 10.631, 3.766], [7.637, 4.628, 1.869], [1.005, 8.547, 8.351], [9.386, 5.627, 6.911], [1.302, 1.4, 7.51], [4.147, 8.009, 9.817], [5.203, 4.357, 4.345], [6.482, 2.062, 9.828], [4.143, 3.58, 7.423], [9.357, 0.433, 9.187], [3.256, 1.898, 10.284], [4.574, 4.897, 0.771], [10.63, 1.884, 1.785], [2.3, 6.007, 5.7], [1.593, 9.212, 4.692], [2.566, 1.858, 4.771]], "O": [[1.593, 7.834, 6.307], [9.783, 0.091, 1.907], [8.403, 7.025, 5.7], [1.447, 2.928, 3.214], [8.949, 5.352, 0.282], [1.837, 0.409, 3.538], [9.646, 3.777, 2.415], [2.102, 0.023, 6.038], [8.674, 8.747, 2.813], [10.233, 9.558, 4.901], [8.912, 6.069, 2.725], [4.745, 1.789, 8.786], [0.432, 4.167, 0.135], [5.937, 8.296, 3.605], [10.597, 9.658, 10.007], [5.167, 2.797, 0.647], [1.089, 8.87, 2.572], [2.347, 7.279, 3.963], [2.96, 5.298, 7.481], [8.739, 3.941, 5.787], [7.542, 9.394, 5.072], [0.032, 4.746, 8.22], [7.439, 0.386, 10.323], [8.429, 8.13, 0.138], [6.424, 5.713, 3.333], [9.796, 1.724, 3.686], [3.909, 6.579, 2.02], [1.25, 6.901, 9.311], [9.685, 1.886, 0.05], [10.574, 10.3, 7.548], [0.345, 7.112, 1.018], [7.65, 3.321, 0.183], [8.076, 9.743, 8.177], [0.872, 2.457, 5.781], [1.463, 5.459, 2.339], [5.994, 7.219, 8.976], [6.78, 0.49, 2.979], [5.195, 9.752, 8.942], [6.515, 3.21, 2.981], [3.573, 6.034, 10.119], [2.71, 8.559, 0.686], [3.4, 1.826, 6.678], [9.933, 7.57, 7.584], [5.403, 4.284, 8.964], [3.711, 9.297, 3.45], [3.319, 3.911, 5.244], [4.393, 6.188, 4.974], [5.908, 0.771, 6.357], [4.451, 9.258, 5.972], [2.423, 3.073, 8.68], [7.764, 2.198, 8.25], [6.402, 5.565, 0.49], [4.046, 4.054, 2.677], [1.755, 1.194, 0.924], [5.853, 3.519, 6.092], [8.395, 1.101, 5.613], [0.438, 5.259, 5.407], [4.302, 0.65, 1.179], [2.996, 8.758, 8.328], [5.436, 8.598, 0.565], [2.79, 3.771, 0.5], [8.068, 5.126, 8.388], [4.493, 1.42, 3.908], [10.314, 2.082, 8.392], [2.455, 0.519, 8.938]], "Ti": [[5.522, 1.682, 2.403], [10.3, 5.417, 1.445], [7.238, 2.083, 6.458], [4.348, 7.424, 3.57], [1.961, 7.301, 1.975]], "Zr": [[7.725, 7.346, 3.851], [6.887, 8.985, 9.929], [1.804, 5.03, 9.341], [9.398, 3.703, 9.581], [8.993, 9.043, 6.558], [5.584, 10.127, 4.68], [4.089, 10.514, 7.541]]}}, "structure_relaxed_by_dft": {"cubic_cell_side_angstrom": 10.634, "positions_angstrom": {"Al": [[6.59, 5.588, 9.248], [2.35, 3.986, 2.223]], "Hf": [[2.726, 10.241, 1.876], [9.889, 8.826, 1.154], [10.236, 3.497, 4.582], [8.78, 10.62, 3.77], [7.645, 4.615, 1.863], [0.998, 8.564, 8.361], [9.393, 5.628, 6.914], [1.289, 1.403, 7.496], [4.146, 8.008, 9.796], [5.202, 4.332, 4.332], [6.466, 2.095, 9.807], [4.139, 3.569, 7.413], [9.346, 0.456, 9.184], [3.239, 1.903, 10.266], [4.575, 4.91, 0.804], [10.627, 1.869, 1.801], [2.309, 6.02, 5.702], [1.592, 9.212, 4.686], [2.56, 1.857, 4.769]], "O": [[1.607, 7.839, 6.308], [9.765, 0.086, 1.908], [8.397, 7.019, 5.711], [1.444, 2.926, 3.21], [8.954, 5.36, 0.296], [1.819, 0.414, 3.53], [9.643, 3.755, 2.409], [2.098, 0.027, 6.028], [8.695, 8.724, 2.833], [10.237, 9.56, 4.912], [8.918, 6.039, 2.752], [4.728, 1.776, 8.778], [0.441, 4.178, 0.15], [5.931, 8.29, 3.603], [10.575, 9.658, 10.009], [5.155, 2.802, 0.644], [1.092, 8.883, 2.568], [2.338, 7.278, 3.957], [2.959, 5.292, 7.478], [8.744, 3.941, 5.787], [7.541, 9.39, 5.071], [0.047, 4.76, 8.23], [7.428, 0.412, 10.312], [8.401, 8.124, 0.157], [6.424, 5.692, 3.323], [9.802, 1.719, 3.703], [3.907, 6.584, 2.024], [1.271, 6.92, 9.326], [9.694, 1.888, 0.053], [10.567, 10.313, 7.547], [0.333, 7.115, 1.039], [7.662, 3.327, 0.171], [8.085, 9.73, 8.186], [0.872, 2.47, 5.774], [1.473, 5.457, 2.331], [5.986, 7.215, 8.982], [6.786, 0.485, 2.991], [5.194, 9.746, 8.924], [6.503, 3.2, 2.957], [3.596, 6.025, 10.118], [2.706, 8.557, 0.687], [3.382, 1.821, 6.675], [9.954, 7.564, 7.577], [5.435, 4.248, 8.932], [3.699, 9.301, 3.448], [3.325, 3.897, 5.245], [4.386, 6.169, 4.97], [5.901, 0.776, 6.344], [4.449, 9.245, 5.959], [2.421, 3.078, 8.675], [7.763, 2.17, 8.236], [6.404, 5.549, 0.475], [4.025, 4.061, 2.684], [1.758, 1.194, 0.924], [5.848, 3.501, 6.083], [8.397, 1.09, 5.614], [0.445, 5.263, 5.418], [4.306, 0.642, 1.176], [2.991, 8.77, 8.314], [5.418, 8.612, 0.56], [2.799, 3.78, 0.491], [8.081, 5.129, 8.395], [4.487, 1.429, 3.896], [10.307, 2.099, 8.385], [2.437, 0.521, 8.934]], "Ti": [[5.521, 1.658, 2.384], [10.299, 5.418, 1.465], [7.239, 2.081, 6.451], [4.346, 7.424, 3.583], [1.964, 7.302, 1.973]], "Zr": [[7.721, 7.333, 3.858], [6.878, 9.004, 9.93], [1.82, 5.04, 9.344], [9.416, 3.712, 9.59], [8.988, 9.037, 6.558], [5.591, 10.125, 4.681], [4.075, 10.508, 7.528]]}}, "run_times": ["melt and quench on the learned potential PET-MAD-S 1.6 (with VASP's single points, to correct its pressure), 6 runs (98 to 103 atoms): 3,125 to 3,872 s each on 4 vCPUs (Intel Xeon).", "r²SCAN+rVV10 relaxation in VASP, 6 runs (98 to 103 atoms): 633 to 1,067 s each on 16 vCPUs (AMD EPYC).", "r²SCAN response to a field in VASP, 4 runs (101 to 103 atoms): 1,475 to 3,921 s each on 16 vCPUs (AMD EPYC).", "r²SCAN+rVV10 force constants in VASP, 4 runs (101 to 103 atoms): 771 to 2,013 s each on 16 vCPUs (AMD EPYC).", "r²SCAN+rVV10 elastic constants in VASP, 6 runs (98 to 103 atoms): 1,030 to 4,637 s each on 16 vCPUs (AMD EPYC, Intel Xeon).", "HSE06 levels in VASP, 4 runs (101 to 103 atoms): 250 to 510 s each on 16 vCPUs (AMD EPYC).", "r²SCAN optical spectrum in VASP, 4 runs (101 to 103 atoms): 1,307 to 1,828 s each on 16 vCPUs (AMD EPYC, Intel Xeon)."]}